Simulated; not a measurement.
{"formula": "Ra3Fe2O6", "space_group": "I4/mmm", "property": "orbital make-up of the electronic states", "method": {"name": "r²SCAN+U (U = 2.5 eV on Fe), with Löwdin's projections of the states", "program": "our DFT code", "known_error": "In our tests on eleven compounds of Cr to Ni, VASP's U, which acts on other orbitals than our DFT code's, gave the d states 1 to 9 points more of the valence edge, in one made the lowest empty state another band's, and moved the d states' centre up by up to 0.4 eV and the anion's p down by up to 0.6 in the five where those were compared, while another choice of orbitals often changes a share by 10 to 60% of itself."}, "notes": ["Our DFT code projects the states on free atoms' orbitals, made orthogonal by Löwdin's method, and our own script averages over energy, so counts and shares are approximate.", "A shell's centre is the mean energy of the middle 80% of its filled states, over all its element's atoms, and its marks are the means around their 10% and 90% points. Its count includes its share of the bonds, so a formally empty shell has one too.", "What a shell has below the lowest energy that is counted, as in the 2s bands of N, O and F, is left out, so its count can be short.", "Energies are from the valence-band top, and states are counted down to −12 eV. A shell may have gaps between its marks, so its centre is a mean and needn't be a level. Weight in a distant band can pull a mark far out, and the centre too.", "The U lowers the filled states of the shell that it acts on and raises the empty ones, so these figures depend on its size.", "The shares of the highest filled and the lowest empty state are means over any states that are degenerate with them. Those within 0.3 eV can differ, since a flatter band nearby can outweigh that state.", "The rest of the states lies in shells that aren't named, such as most elements' outer s, or in no orbital, as between the atoms. Most metals' empty p shells aren't projected on, so their neighbours' counts and shares take in part of that weight.", "The empty d shell of Ra is projected on for the shares, and not for the counts.", "The d shell of Ra is wide enough to take in part of the neighbours' states, so its weight in the filled states can be too high.", "The values leave out spin–orbit coupling.", "The remaining notes are on the crystal's structure and ground state.", "Nearly all the compounds of Ra from which the hull is built are copies of like elements' compounds, so a missing competing phase is likelier than usual.", "In our tests on oxides, the gap in r²SCAN with a U missed measured ones by 0.5 eV on average, and was about as often too wide as too narrow.", "r²SCAN+U can choose the wrong magnetic order, or give one to a crystal that really has none."], "structure": {"cell": {"a": 4.061, "c": 22.281}, "sites": [["Ra", "2a", 0, 0, 0], ["Ra", "4e", 0, 0, 0.1809], ["Fe", "4e", 0, 0, 0.3962], ["O", "4e", 0, 0, 0.3116], ["O", "8g", 0, 0.5, 0.0881]], "relaxed_in": "r²SCAN+U (U = 2.5 eV on Fe)", "starting_structure": "a guess, made by putting other elements into another crystal's structure, with its cell estimated from like compounds, by learned potentials and a fit to DFT's volumes"}, "values": {"filled_shells": {"Fe 3d": {"electrons_per_atom": 5.8, "centre_eV": -5.2, "lower_mark_eV": -6.1, "upper_mark_eV": -1.3}, "O 2p": {"electrons_per_atom": 5.3, "centre_eV": -1.74, "lower_mark_eV": -4.5, "upper_mark_eV": -0.4}}, "shares_within_0.3_eV_of_the_valence_band_top_percent": {"O 2p": 86, "Fe 3d": 9, "Ra 6d": 1, "the rest": 4}, "shares_within_0.3_eV_of_the_conduction_band_bottom_percent": {"Fe 3d": 42, "Ra 6d": 37, "O 2p": 16, "the rest": 5}, "shares_of_the_highest_filled_state_percent": {"O 2p": 83, "Fe 3d": 14, "Ra 6d": 1, "the rest": 2}, "shares_of_the_lowest_empty_state_percent": {"Fe 3d": 41, "Ra 6d": 40, "O 2p": 14, "the rest": 5}}, "ground_state": {"method": "r²SCAN+U", "program": "our DFT code", "energy_above_hull_meV_per_atom": 0, "magnetic_order": "antiferromagnetic"}, "run_times": {"this_property": ["Our DFT code, r²SCAN+U single point with density of states, 2 runs (22 atoms, 5×5×5 k-mesh, 10×10×10 k-mesh for the density of states, spin-polarised): 2.5 to 2.9 min each on 16 vCPUs (Intel Xeon).", "Of these, the runs added for the analysis of the shells (methods run: r²SCAN+U) used 41 vCPU-minutes.", "Of these, the runs added for the analysis of the band edges (methods run: r²SCAN+U) used 47 vCPU-minutes.", "A calculation may also rest on runs that weren't added for it."]}}